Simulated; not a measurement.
{"formula": "Nd2O2(CN2)", "space_group": "P-3m1", "property": "Seebeck coefficient against doping and temperature", "of": {"carriers": "holes"}, "method": {"name": "Boltzmann equation at a constant relaxation time, on r²SCAN's bands with spin–orbit coupling", "program": "VASP 6.6.1 and BoltzTraP2 26.3.1", "known_error": "In our only tests with gaps over 1 eV in r²SCAN, on three oxides and TiCoSb, whose gaps reach 2.2 eV, it fell short of all 14 measured coefficients, typically by a third. Our checks add no k-points between the lines that a note describes, so a value can occasionally be off by several times what they show, above all where many bands cross near an edge, as in a supercell."}, "notes": ["The bands are VASP's, with its own PAW files, since our DFT code can't give spin–orbit coupling with the PAW files that we made to hold 4f in the core. So their gap without the coupling can differ from the ground state's.", "Each mass is that of one parabolic band with as many holes and the same conductivity or Seebeck coefficient.", "The values without an axis are for grains of all orientations side by side.", "While one sign of carrier conducts, the coefficient depends on how the relaxation time changes with energy, and not on its length. The second set of values has scattering in proportion to the density of states, which in doped crystals missed measurements by more, nearly always falling short, and sometimes had the wrong sign.", "Doping only moves the Fermi level in the static crystal's bands, which is crude at 10²¹ per cm³. Phonon drag and polarons are left out, and whether the crystal can be so doped or so heated isn't calculated.", "The remaining notes are on the crystal's structure and ground state.", "Nd is calculated as trivalent, with its 4f electrons held in the core, so their moment and levels are left out. Its PAW file is pslibrary's, regenerated with an added f projector that was set by agreement with VASP.", "The gap in r²SCAN is usually too narrow, but the 4f levels that are left out, above all Pr's and Tb's, can really lie inside a wide gap, and make the real one narrower still."], "caution": "Some of these results are doubtful; see the notes after them.", "structure": {"cell": {"a": 3.904, "c": 8.341}, "sites": [["Nd", "2d", "1/3", "2/3", 0.3193], ["C", "1a", 0, 0, 0], ["O", "2d", "1/3", "2/3", 0.6034], ["N", "2c", 0, 0, 0.1473]], "relaxed_in": "r²SCAN", "starting_structure": "a calculated one from the Materials Project"}, "values": {"net_doping_per_cm3": [1e+18, 1e+19, 1e+20, 1e+21], "seebeck_coefficient_microvolt_per_K": {"300 K": [725, 527, 331, 156], "600 K": [823, 625, 427, 234], "900 K": [863, 664, 466, 269]}, "seebeck_coefficient_with_scattering_by_density_of_states_microvolt_per_K": {"300 K": [662, 465, 271, 103], "600 K": [757, 559, 362, 176], "900 K": [812, 614, 416, 224]}, "seebeck_coefficient_by_axis_microvolt_per_K": {"a": {"300 K": [716, 518, 322, 142], "600 K": [796, 598, 400, 206], "900 K": [834, 635, 437, 240]}, "c": {"300 K": [737, 539, 344, 174], "600 K": [850, 652, 454, 260], "900 K": [886, 687, 489, 290]}}, "conductivity_over_relaxation_time_1e18_per_ohm_m_s": {"300 K": [0.0076, 0.076, 0.77, 8.5], "600 K": [0.0084, 0.084, 0.85, 8.7], "900 K": [0.0082, 0.082, 0.82, 8.1]}, "conductivity_over_relaxation_time_by_axis_1e18_per_ohm_m_s": {"a": {"300 K": [0.0066, 0.066, 0.67, 7.1], "600 K": [0.0063, 0.063, 0.63, 6.2], "900 K": [0.0054, 0.054, 0.53, 5.1]}, "c": {"300 K": [0.0095, 0.096, 0.97, 11], "600 K": [0.013, 0.13, 1.3, 14], "900 K": [0.014, 0.14, 1.4, 14]}}, "fermi_level_below_the_valence_band_top_eV": {"300 K": [-0.14, -0.08, -0.02, 0.06], "600 K": [-0.35, -0.23, -0.11, 0.03], "900 K": [-0.58, -0.4, -0.22, -0.03]}, "conductivity_mass_in_electron_masses": {"300 K": [3.7, 3.7, 3.7, 3.3], "600 K": [3.3, 3.3, 3.3, 3.3], "900 K": [3.4, 3.4, 3.4, 3.5]}, "seebeck_mass_in_electron_masses": {"300 K": [6.0, 6.0, 6.1, 6.5], "600 K": [6.4, 6.4, 6.4, 6.4], "900 K": [5.8, 5.8, 5.8, 5.7]}, "highest_power_factor_over_relaxation_time_1e10_W_per_m_K2_s": {"300 K": 21, "600 K": 48, "900 K": 59}, "doping_at_that_power_factor_per_cm3": {"300 K": 1e+21, "600 K": 1e+21, "900 K": 1e+21}, "seebeck_coefficient_at_that_power_factor_microvolt_per_K": {"300 K": 156, "600 K": 234, "900 K": 269}, "gap_of_these_bands_eV": 4.11}, "ground_state": {"method": "r²SCAN", "program": "our DFT code", "energy_above_hull_meV_per_atom": 0, "magnetic_order_without_4f_moments": "none"}, "notes_on_the_results": {"notes": ["The bands have a gap of 4.11 eV, against a gap of 4.14 eV without spin–orbit coupling. The 4f electrons of Nd are held in the core. That leaves out their moments, which would scatter the carriers, and their levels, which may lie in the gap and trap them.", "Within 0.3 eV of their top, the valence bands have maxima at Γ (one valley) and at Γ (one valley, 0.07 eV lower).", "The sums count the calculated bands' states within 1.2 eV of the band edges, with BoltzTraP2's limit on the Fermi function's argument (fd._FD_XMAX) set to 60. For the second set, our script finds the mean squared velocity at each energy in bins of 0.005 meV, on up to eight randomly shifted k-meshes.", "BoltzTraP2 interpolated the bands from 1,214 k-points that symmetry leaves distinct, and misses further points near the edges by about 1 meV. The crystal's lattice planes lie up to 8.3 Å apart, so each k-point near a band edge was put on a line of 16 across the zone, at right angles to those planes. As a check, the sums were repeated with lines of half as many, and with a Fourier series that is smoother from one line to the next, each time with other random shifts. That changes the given tables of Seebeck coefficients and conductivities by 1% or less, with a coefficient's size taken as at least 86 μV/K and at most 500.", "The highest power factor is sought among the dopings of 10¹⁷ to 10²¹ per cm³ that give the coefficient the carriers' own sign, and leave the Fermi level within 0.5 eV of the gap. At 300, 600 and 900 K it is still rising at one of those limits.", "The remaining notes are on the crystal's structure and ground state.", "An estimate puts this formula's other structure higher. It rests on a stored DFT result in VASP's r²SCAN, shifted by a fit to the scale of our DFT code's r²SCAN. Only the shift depends on a structure that a learned potential relaxed."]}, "run_times": {"this_property": ["VASP, r²SCAN single point, 2 runs (7 atoms): 37 s (75 k-points, light settings) and 54 s (243 k-points) on 4 vCPUs (Intel Xeon).", "VASP, r²SCAN single point with band energies (7 atoms, 108 k-points, bands at 80 k-points): 1.9 min on 4 vCPUs (Intel Xeon).", "VASP, r²SCAN+SOC single point with band energies, 7 runs (7 atoms, 108 k-points): from 4.6 min (bands at 54 k-points) to 13 min (bands at 209 k-points) on 16 vCPUs, summing to 71 min.", "BoltzTraP2, band interpolation and Boltzmann transport, 3 runs (7 atoms, 14 bands): from 38 s to 46 s (both of those: 1,214 irreducible k-points) on 4 vCPUs (AMD EPYC), summing to 2.1 min.", "BoltzTraP2, band interpolation and search for valleys (7 atoms, 14 bands, 175 irreducible k-points): 3 s on 4 vCPUs (AMD EPYC).", "Together these used 19 vCPU-hours."]}}